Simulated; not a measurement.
{"property": "the formation energy and dipole of a step, from a vicinal face", "crystal": "hcp Co", "terrace": "(10-11)", "step": "the step along [1-210] (that of faces tilted towards (10-10))", "vicinal_face": "(40-43)", "PBEsol_sizes_ang": {"terraces' width": 16.97, "step's period": 2.45, "step's height": 1.87}, "series": ["The step along [1-210] (that of faces tilted towards (10-10)) on Co(10-11), by the terraces' width", "The step along [1-210] (that of faces tilted towards (10-10)) between (10-11) terraces, on the (40-43) faces of hcp crystals, by the crystal"], "method": "Plane-wave PAW DFT in VASP 6.6.1, in r²SCAN+rVV10, PBEsol, RPBE and LDA, with the dataset Co (made for PBE), a cutoff of 400 eV and 0.3 eV of first-order Methfessel–Paxton smearing, from which the energies are extrapolated to none. In rVV10, b is 11.95. PBEsol relaxed the atoms, keeping their symmetry, until no force passed 0.009 eV/Å, with rough real-space projectors and 19 k-points in the whole zone. Each method's energy is a single point on that structure, stretched to the method's own bulk lattice, on 99 k-points in PBEsol and as dense a mesh in the others. Each slab's energy includes a small correction for the truncation of its Ewald sum. The runs began ferromagnetic, with collinear spins. There is no spin–orbit, zero-point or thermal term. No reconstruction was tried, though some real faces and edges have one.", "definitions": "A vicinal face is a regular staircase of terraces and steps, each one layer high. The step's energy is the face's energy less that of its terraces, for each period or length of step, so it includes the steps' interaction at this spacing. The terraces' part is read from a straight line through the energies of relaxed flat slabs of 4 to 14 layers, whose single points have 987 k-points, at as many Co atoms for the area projected on the terrace. That fit, and the mean that gives the terrace's work function, weight the thicker slabs more. A layer is a close pair of atomic planes, and the terrace ends in a whole pair. No rotation maps this terrace onto itself, so of two steps that descend opposite ways along its mirror line, only the sum of the energies is free of convention. Each one's own depends on our counting the terraces' area by perpendicular projection. The edge can end at different rows of atoms, and 2 such endings are given, from the lowest in PBEsol up. The dipole is the fall in the work function from the flat terrace's, times the face's area for each period of step and the vacuum's permittivity, and is positive with its positive end outward. Each slab was cut from the bulk crystal with a centre of inversion, so that its two faces are alike, and no atom is held. Lengths are in Å, and atoms are listed from the outermost in. Neighbours are those within 2.92 Å as cut. An atom's move and the mean change in its distances to them are from the slab as cut. Its d centre is the mean energy of its filled d states, relative to the Fermi level. Its moment is that within its PAW sphere.", "known_errors": "This method missed our check against 13 measured step energies, some of which are free energies at high temperature. r²SCAN+rVV10's median error was 17% (PBEsol 11%, LDA 14%, RPBE 41%), within our mark of 20%, but only 61% of clearly different pairs came in the right order, where we asked for 80%. Its eight values on Cu, Ag, Pt and Pb were all within 20%, and two on TiN(100) within 31%. On Nb(110) it was five times the measured value, whose surface probably held oxygen. Its dipoles were 28% under the measured one on Cu(111), and 76% under on Pt(111). In PBEsol tests, steps' energies on Cu(111), Cu(100), Ru(0001), Mo(110) and Ir(111) stayed within ±1.5% in slabs 16 to 24 Å thick. Al's were up to 17% higher at 18 Å than at 24 Å with a denser k-mesh and wider smearing, and their dipoles were up to 3.5 times as large, or of the other sign. From 24 to 36 Å, four of Al's then stayed within ±3%, though their dipoles still moved by 10 to 28%. One on Ir(110) varied by ±9% from 18 to 30 Å, one on Pb(100) by ±10% from 18 to 24 Å, and one on Pb(111) by ±13% from 18 to 36 Å. On wide terraces of Cu and Ag, a k-mesh 1.7 times as dense each way moved them by 1 to 3%. Relaxing in each method moved those on Cu, Ru, Mo and TiN(100) by at most 0.5%. None of 13 steps found a lower structure when shaken in a cell twice as long. For cobalt, r²SCAN+rVV10 may be unreliable. Unlike PBEsol, RPBE and the LDA, it puts the fcc crystal below the hcp one in our runs, and its energies of steps on fcc Co(100) are 53 to 71% above PBEsol's.", "endings": [{"ending": "the first, in which the atom with fewest neighbours is Co, with 8", "step_energy_meV_per_period": {"r²SCAN+rVV10": 113, "PBEsol": 103, "RPBE": 67, "LDA": 120}, "step_energy_meV_per_ang": {"r²SCAN+rVV10": 45.7, "PBEsol": 42.1, "RPBE": 26.5, "LDA": 49.3}, "agreement": "The methods agree on its sign, and their range is 53% of their mean.", "changes_in_PBEsol's_energy_per_period_in_numerical_checks": {"a slab about 13 Å thick in place of 18": "-5 meV (5%)", "a k-mesh about 1.25 times as coarse each way": "-2 meV (2%)", "the two flat slabs of the nearest thicknesses in place of the line through all": "-1 meV (1%)"}, "vicinal_face's_surface_energy_J_per_m2": {"r²SCAN+rVV10": 2.86, "PBEsol": 2.871, "RPBE": 2.157, "LDA": 3.129}, "vicinal_face's_work_function_eV": {"r²SCAN+rVV10": 4.84, "PBEsol": 4.93, "RPBE": 4.57, "LDA": 5.22}, "step_dipole_debye_per_period": {"r²SCAN+rVV10": -0.011, "PBEsol": 0.033, "RPBE": 0.021, "LDA": 0.037}, "change_in_PBEsol's_dipole_on_the_thinner_slab": "+0.002 debye (6%)", "in_PBEsol": {"missing_neighbours_per_period_beyond_the_terraces'": 0.56, "estimate_from_the_terrace's_energy_and_square_roots_of_neighbour_counts_meV_per_period": 149, "fall_in_the_step's_energy_by_relaxation_meV_per_period": 28, "slab": {"face": "(40-43)", "atoms": {"Co": 72}, "thickness_in_the_terrace's_layers": 9.5, "cell_ang": [[2.454, 0.0, 0.0], [1.227, 17.077, 0.0], [0.0, 0.0, 29.3]], "upper_face's_atoms_that_lack_neighbours": ["Co at 0.61 0.26 23.24; 8 neighbours; moved by +0.00 -0.03 -0.08; bonds -1.1%; d centre -2.04 eV; 1.77 μB", "Co at 1.84 2.34 23.14; 8 neighbours; moved by +0.00 -0.05 -0.09; bonds -1.3%; d centre -2.02 eV; 1.74 μB", "Co at 3.07 12.89 22.77; 8 neighbours; moved by +0.00 +0.00 -0.06; bonds -0.8%; d centre -2.01 eV; 1.77 μB", "Co at 1.84 15.00 22.71; 9 neighbours; moved by +0.00 +0.00 -0.03; bonds -0.5%; d centre -2.02 eV; 1.69 μB", "Co at 1.84 8.44 22.28; 8 neighbours; moved by +0.00 +0.01 -0.05; bonds -0.8%; d centre -2.00 eV; 1.77 μB", "Co at 3.07 10.54 22.23; 9 neighbours; moved by +0.00 +0.02 -0.02; bonds -0.4%; d centre -2.00 eV; 1.69 μB", "Co at 0.61 3.97 21.87; 10 neighbours; moved by +0.00 +0.01 +0.03; bonds +0.0%; d centre -2.10 eV; 1.66 μB", "Co at 1.84 6.07 21.77; 9 neighbours; moved by +0.00 +0.01 +0.01; bonds -0.2%; d centre -2.05 eV; 1.74 μB"]}}}, {"ending": "the second, in which the atom with fewest neighbours is Co, with 6", "step_energy_meV_per_period": {"r²SCAN+rVV10": 416, "PBEsol": 497, "RPBE": 385, "LDA": 547}, "step_energy_meV_per_ang": {"r²SCAN+rVV10": 168.9, "PBEsol": 202.3, "RPBE": 153.2, "LDA": 225.1}, "agreement": "The methods agree on its sign, and their range is 35% of their mean.", "changes_in_PBEsol's_energy_per_period_in_numerical_checks": {"a slab about 13 Å thick in place of 18": "-3 meV (1%)", "a k-mesh about 1.25 times as coarse each way": "-1 meV (0%)", "the two flat slabs of the nearest thicknesses in place of the line through all": "-1 meV (0%)"}, "vicinal_face's_surface_energy_J_per_m2": {"r²SCAN+rVV10": 2.974, "PBEsol": 3.021, "RPBE": 2.273, "LDA": 3.296}, "vicinal_face's_work_function_eV": {"PBEsol": 4.76, "RPBE": 4.41, "LDA": 5.05}, "step_dipole_debye_per_period": {"PBEsol": 0.223, "RPBE": 0.201, "LDA": 0.221}, "left_out": "That work function and the dipole aren't given in r²SCAN+rVV10, where the runs met their tolerance on the energy before the densities had settled enough for those.", "change_in_PBEsol's_dipole_on_the_thinner_slab": "-0.005 debye (2%)", "in_PBEsol": {"missing_neighbours_per_period_beyond_the_terraces'": 2.56, "estimate_from_the_terrace's_energy_and_square_roots_of_neighbour_counts_meV_per_period": 825, "fall_in_the_step's_energy_by_relaxation_meV_per_period": 92, "slab": {"face": "(40-43)", "atoms": {"Co": 72}, "thickness_in_the_terrace's_layers": 9.5, "cell_ang": [[2.454, 0.0, 0.0], [1.227, 17.077, 0.0], [0.0, 0.0, 29.8]], "upper_face's_atoms_that_lack_neighbours": ["Co at 1.23 2.44 23.69; 6 neighbours; moved by +0.00 -0.07 -0.12; bonds -2.7%; d centre -2.02 eV; 1.87 μB", "Co at 1.23 15.12 23.26; 8 neighbours; moved by +0.00 +0.00 -0.06; bonds -0.7%; d centre -2.01 eV; 1.78 μB", "Co at 1.23 0.16 23.19; 9 neighbours; moved by +0.00 +0.01 -0.05; bonds -0.8%; d centre -2.06 eV; 1.70 μB", "Co at 2.45 10.66 22.77; 8 neighbours; moved by +0.00 +0.00 -0.05; bonds -0.7%; d centre -2.00 eV; 1.77 μB", "Co at 1.23 12.77 22.73; 9 neighbours; moved by +0.00 +0.01 -0.02; bonds -0.4%; d centre -2.00 eV; 1.69 μB", "Co at 1.23 6.21 22.30; 8 neighbours; moved by +0.00 +0.01 -0.03; bonds -0.8%; d centre -2.01 eV; 1.78 μB", "Co at 2.45 8.31 22.24; 9 neighbours; moved by +0.00 +0.02 -0.01; bonds -0.4%; d centre -2.01 eV; 1.70 μB", "Co at 1.23 3.85 21.85; 10 neighbours; moved by +0.00 +0.02 +0.09; bonds +0.2%; d centre -2.12 eV; 1.70 μB"]}}}], "terrace's_surface_energy_J_per_m2": {"r²SCAN+rVV10": 2.836, "PBEsol": 2.848, "RPBE": 2.146, "LDA": 3.101}, "terrace's_work_function_eV": {"r²SCAN+rVV10": 4.83, "PBEsol": 4.96, "RPBE": 4.58, "LDA": 5.25}, "bulk_lattices_ang": {"r²SCAN+rVV10": {"a": 2.465, "c": 4.004}, "PBEsol": {"a": 2.454, "c": 3.961}, "RPBE": {"a": 2.514, "c": 4.067}, "LDA": {"a": 2.43, "c": 3.918}}, "bulk_moments_muB": {"r²SCAN+rVV10": 1.8, "PBEsol": 1.59, "RPBE": 1.66, "LDA": 1.51}, "doubts": ["Some of these results are doubtful; see the notes after them."], "notes_on_the_results": {"doubts": ["Of the first ending: The single points leave forces of up to 0.49 eV/Å in r²SCAN+rVV10, so relaxing further in that method would change the energy more than usual.", "Of the second ending: The single points leave forces of up to 0.51 eV/Å in r²SCAN+rVV10, so relaxing further in that method would change the energy more than usual."]}, "run_times": ["r²SCAN+rVV10 fit of a bulk lattice, in VASP (2 atoms): 2,502 s on 16 vCPUs (AMD EPYC).", "PBEsol fit of a bulk lattice, in VASP (2 atoms): 775 s on 16 vCPUs (AMD EPYC).", "RPBE fit of a bulk lattice, in VASP (2 atoms): 839 s on 16 vCPUs (AMD EPYC).", "LDA fit of a bulk lattice, in VASP (2 atoms): 757 s on 16 vCPUs (AMD EPYC).", "PBEsol relaxation of a slab, in VASP, 4 runs (52 to 72 atoms): 2,364 to 6,751 s each on 32 vCPUs (AMD EPYC).", "r²SCAN+rVV10 single point of a slab, in VASP, 2 runs (72 atoms): 28,276 to 33,191 s each on 32 vCPUs (AMD EPYC).", "PBEsol relaxation of a slab, in VASP, 11 runs (8 to 28 atoms): 657 to 7,277 s each on 16 vCPUs (AMD EPYC).", "r²SCAN+rVV10 single point of a slab, in VASP, 13 runs (8 to 28 atoms): 2,166 to 33,073 s each on 16 vCPUs (AMD EPYC, Intel Xeon).", "PBEsol relaxation of a slab, in VASP, which ended unfinished, 3 runs (26 to 28 atoms): 7,370 to 7,522 s each on 16 vCPUs (AMD EPYC, Intel Xeon).", "PBEsol single point of a slab, in VASP, 6 runs (52 to 72 atoms): 5,500 to 12,988 s each on 32 vCPUs (AMD EPYC, Intel Xeon).", "PBEsol single point of a slab, in VASP, 14 runs (8 to 28 atoms): 948 to 14,544 s each on 16 vCPUs (AMD EPYC, Intel Xeon).", "RPBE single point of a slab, in VASP, 2 runs (72 atoms): 12,135 to 18,211 s each on 32 vCPUs (AMD EPYC, Intel Xeon).", "RPBE single point of a slab, in VASP, 11 runs (8 to 28 atoms): 666 to 13,649 s each on 16 vCPUs (AMD EPYC).", "LDA single point of a slab, in VASP, 2 runs (72 atoms): 8,760 to 24,831 s each on 32 vCPUs (AMD EPYC, Intel Xeon).", "LDA single point of a slab, in VASP, 14 runs (8 to 28 atoms): 484 to 13,842 s each on 16 vCPUs (AMD EPYC, Intel Xeon)."]}